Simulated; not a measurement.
{"formula": "CaLaPuN3", "space_group": "P2_1/m", "property": "effective masses", "method": {"name": "r²SCAN without spin–orbit coupling or phonons, as the bare bands' conductivity masses, averaged over each edge's carriers at 300 K", "program": "The DFT code and BoltzTraP2 26.3.1", "known_error": "We have no test on magnets or on f bands, whose masses depend strongly on the functional."}, "notes": ["A carrier's mass is the harmonic mean over directions.", "The distance to the next band is the least at one k-point, among the states within 0.1 eV of the edge.", "A density-of-states mass is that of one band with both spins which would hold as many carriers.", "The moments are held in their order, which a real crystal may have lost at 300 K. Another order, even of nearly the same energy, can halve or double a heavy mass.", "In reality an actinide's 5f bands are much changed by spin–orbit coupling and by correlation, which are left out, so the figures for any edge that is made of them are only a rough guide.", "Coordinates of k are in the reciprocal axes of the conventional cell.", "The remaining notes are on the crystal's structure and ground state.", "A partly filled 5f shell has several states in r²SCAN, and a calculation can end in one that is up to 0.1 eV per atom above the lowest, with another gap and another ranking of the magnetic orders.", "r²SCAN puts the filled 5f levels of plutonium too high and the empty ones too low, so the real gap may be much wider than r²SCAN's.", "With spin–orbit coupling a gap in r²SCAN is usually too narrow, so it needn't be nearer the real one than the gap without.", "r²SCAN can choose the wrong magnetic order, or give one to a crystal that really has none."], "caution": "Some of these results are doubtful; see the notes after them.", "values": {"electron_mass_mₑ": 1.1, "electron_masses_by_direction_mₑ": {"along c": 0.71, "along a": 1.4, "along b": 1.4}, "electron_density_of_states_mass_mₑ": 1.0, "effective_density_of_conduction_states_at_300_K_per_cm3": 2.6e+19, "conduction_bottom_at": "near k = (0.5, 0.46, 0)", "distance_to_the_next_conduction_band_of_its_spin_eV": 0.0, "distance_to_the_conduction_bottom_of_the_other_spin_eV": 0.25, "hole_mass_mₑ": 1.5, "hole_masses_by_direction_mₑ": {"at 3° from c": 1.1, "along b": 1.9, "at 3° from the normal to the bc plane": 2.1}, "hole_density_of_states_mass_mₑ": 2.0, "effective_density_of_valence_states_at_300_K_per_cm3": 6.9e+19, "valence_top_at": "near k = (0.5, 0.46, 0)", "distance_to_the_next_valence_band_of_its_spin_eV": 0.0, "distance_to_the_valence_top_of_the_other_spin_eV": 0.96}, "structure": {"cell": {"a": 6.182, "b": 3.601, "c": 8.811, "beta": 90.06}, "sites": [["Ca", "2e", 0.0846, 0.25, 0.3366], ["La", "2e", 0.408, 0.25, 0.6632], ["Pu", "2e", 0.7527, 0.25, 0.9967], ["N", "2e", 0.0814, 0.25, 0.8652], ["N", "2e", 0.4157, 0.25, 0.1341], ["N", "2e", 0.7398, 0.25, 0.4987]], "relaxed_in": "r²SCAN", "starting_structure": "a calculated one from the Alexandria database"}, "ground_state": {"method": "r²SCAN", "program": "dft", "energy_above_hull_meV_per_atom": 26, "magnetic_order": "ferromagnetic", "kind_of_order_is_decided_in_this_method": false}, "notes_on_the_results": {"notes": ["Spin–orbit coupling, which is left out, takes much of r²SCAN's gap, so the real masses may be far from these, and even several times lighter.", "The gap of these bands, 0.45 eV, is well under HSE06's, 1.31, so their edges may be other states than the real ones, or have other shapes.", "The remaining notes are on the crystal's structure and ground state.", "The ground state's moments on plutonium are the spins alone, without the orbital moments that spin–orbit coupling brings. The real moments on plutonium, and their order, may be quite different, or they may vanish.", "The magnetic order is undecided, since the lowest states are too close to rank with confidence.", "The gap depends on the order: in r²SCAN and on the same k-points, another state, with opposed spins and no net moment, has a gap that is 0.20 eV wider."]}, "run_times": {"this_property": ["r²SCAN single point with band energies, 6 runs (12 atoms, 216 k-points, spin-polarised): from 34 s (bands at 1 k-point) to 75 s (bands at 278 k-points) on 16 vCPUs (Intel Xeon), summing to 5.3 min.", "BoltzTraP2, band interpolation and Boltzmann transport (12 atoms, 10 bands, 594 irreducible k-points): 9 s on 4 vCPUs (Intel Xeon).", "Together these used 86 vCPU-minutes."]}}